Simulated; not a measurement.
{"formula": "Mg3Pd2Al9", "space_group": "Immm", "property": "orbital make-up of the electronic states", "method": {"name": "r²SCAN, with Löwdin's projections of the states", "program": "our DFT code", "known_error": "In our tests on 61 crystals, our DFT code and VASP agreed within 0.05 eV on a centre and 1 point on a share nine times in ten, but another choice of orbitals often changes a share by 10 to 60% of itself, and typically moves a centre by 0.1 eV, or by 0.3 for an early metal's d and 0.7 for a metal's p."}, "notes": ["Our DFT code projects the states on free atoms' orbitals, made orthogonal by Löwdin's method, and our own script averages over energy, so counts and shares are approximate.", "A shell's centre is the mean energy of the middle 80% of its filled states, over all its element's atoms, and its marks are the means around their 10% and 90% points. Its count includes its share of the bonds, so a formally empty shell has one too.", "Energies are from the Fermi level, and states are counted down to −12 eV, or −17 for Al 3p. A shell may have gaps between its marks, so its centre is a mean and needn't be a level. Weight in a distant band can pull a mark far out, and the centre too.", "Densities of states are of both spins, and are converged to about 5%, except beside narrow peaks and in dips. Those at the Fermi level are averaged over about 0.1 eV, so beside a steep edge they take in its tail.", "The rest of the states lies in shells that aren't named, such as most elements' outer s, or in no orbital, as between the atoms. Most metals' empty p shells aren't projected on, so their neighbours' counts and shares take in part of that weight."], "values": {"filled_shells": {"Pd 4d": {"electrons_per_atom": 9.3, "centre_eV": -4.28, "lower_mark_eV": -5.6, "upper_mark_eV": -2.5}, "Al 3p": {"electrons_per_atom": 2.5, "centre_eV": -3.64, "lower_mark_eV": -7.6, "upper_mark_eV": -0.8}}, "states_at_the_fermi_level_per_eV_per_atom": 0.28, "mean_states_per_eV_per_atom_in_ranges_from_the_fermi_level": {"−1.5 to 0 eV": 0.33, "−0.3 to 0 eV": 0.28, "0 to 0.3 eV": 0.28, "0 to 1.5 eV": 0.32}, "shares_at_the_fermi_level_percent": {"Al 3p": 64, "Pd 4d": 7, "the rest": 29}, "states_at_the_fermi_level_per_eV_per_atom_of_its_element": {"Pd 4d": 0.14, "Al 3p": 0.28}}, "structure": {"cell": {"a": 4.211, "b": 9.981, "c": 11.568}, "sites": [["Mg", "2a", 0, 0, 0], ["Mg", "4i", 0, 0, 0.2919], ["Pd", "4h", 0, 0.1628, 0.5], ["Al", "2d", 0.5, 0, 0.5], ["Al", "8l", 0, 0.2875, 0.1415], ["Al", "8l", 0, 0.3694, 0.364]], "relaxed_in": "r²SCAN", "starting_structure": "a calculated one from the Alexandria database"}, "ground_state": {"method": "r²SCAN", "program": "our DFT code", "energy_above_hull_meV_per_atom": 88, "magnetic_order": "none"}, "notes_on_the_results": {"notes": ["Within 1.5 eV of the Fermi level the density of states, per eV and atom and averaged over about 0.1 eV, is highest (0.41) at −1.35 eV. Within 1.5 eV of the Fermi level it is lowest (0.27) at −0.35 eV."]}, "run_times": {"this_property": ["Our DFT code, r²SCAN single point with density of states (14 atoms, 9×9×9 k-mesh, 17×17×17 k-mesh for the density of states): 59 s on 16 vCPUs (AMD EPYC)."]}}